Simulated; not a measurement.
{"formula": "Ag3Zn2Al", "space_group": "P4/mmm", "property": "relaxed structure and formation energy", "method": {"name": "r²SCAN", "program": "dft", "known_error": "On alloys and other crystals with few anions or none in our tests, it missed measured formation enthalpies by 0.05 eV per atom and volumes by 1.5% on average. Its competing phases and elements may have used any of our builds. Put on one zero, their energies agreed within 0.13 meV per atom in nine of ten, but about one magnetic run in fifty ended in another state."}, "notes": ["A learned potential took the relaxation's first steps, and DFT finished it. No distortion of lower symmetry was looked for, except any that an order of spins or orbitals brings, so the crystal may be unstable against one.", "The hull is built from a list of measured and predicted phases of these elements, in the same method. Most of those were relaxed by a learned potential and then loosely by DFT, which in a few left the potential's cell as it was.", "In our tests the cohesive energies of 22 transition metals missed by 0.4 eV per atom on average, and a compound carries its elements' errors in proportion.", "The states at the Fermi level are averaged over about 0.1 eV.", "A label such as Ag1 counts that element's sites, in the structure's order.", "The formation energy is relative to fcc Ag, hcp Zn and fcc Al.", "Our list of phases has no other structure of this formula, so none was compared."], "values": {"formation_energy_eV_per_atom": -0.023, "energy_above_hull_meV_per_atom": 29, "cohesive_energy_eV_per_atom": 2.55, "band_gap_eV": 0.0, "states_at_fermi_level_per_eV_per_atom": 0.2, "unenhanced_sommerfeld_coefficient_mJ_per_K2_per_mol_of_atoms": 0.48, "density_g_per_cm3": 8.51, "volume_Å3_per_atom": 15.66, "magnetic_order": "none", "dimensions_of_bonding": 3, "is_polar": false, "nearest_neighbours_Å": {"Ag–Zn": 2.71, "Ag–Al": 2.74}, "neighbours": {"Ag1": "8 Zn at 2.71 Å and 6 Ag (2 at 3.11 and 4 at 3.16 Å)", "Ag2": "4 Zn at 2.74 Å, 4 Al at 2.74 Å and 6 Ag (1 at 3.11, 4 at 3.16 and 1 at 3.17 Å)", "Zn": "8 Ag (4 at 2.71 and 4 at 2.74 Å), 5 Zn (1 at 3.06 and 4 at 3.16 Å) and 1 Al at 3.16 Å", "Al": "8 Ag at 2.74 Å, 2 Zn at 3.16 Å and 4 Al at 3.16 Å"}, "lowest_mixture_of_other_formulas": [{"formula": "AgZn2", "space_group": "Fd-3m", "share_of_atoms": 0.5, "formation_energy_eV_per_atom": -0.048, "structure_is_by_analogy": true}, {"formula": "Ag3Al", "space_group": "R3", "share_of_atoms": 0.333, "formation_energy_eV_per_atom": -0.064, "structure_is_from": "the Materials Project"}, {"formula": "AgAl", "space_group": "Pmmn", "share_of_atoms": 0.167, "formation_energy_eV_per_atom": -0.043, "structure_is_from": "Alexandria"}], "energy_above_that_mixture_meV_per_atom": 29}, "structure": {"cell": {"a": 3.165, "c": 9.381}, "sites": [["Ag", "1a", 0, 0, 0], ["Ag", "2g", 0, 0, 0.3313], ["Zn", "2h", 0.5, 0.5, 0.1631], ["Al", "1d", 0.5, 0.5, 0.5]], "relaxed_in": "r²SCAN", "before_relaxation": {"source": "a calculated one from the Alexandria database", "space_group": "P4/mmm", "cell": {"a": 3.161, "c": 9.764}, "sites": [["Ag", "1a", 0, 0, 0], ["Ag", "2g", 0, 0, 0.3317], ["Zn", "2h", 0.5, 0.5, 0.1624], ["Al", "1d", 0.5, 0.5, 0.5]]}}, "notes_on_the_results": {"notes": ["The relaxed crystal is itself among the listed phases, one from Alexandria.", "No lower state came from starting with parallel spins."]}, "run_times": {"relaxation_and_ground_state": ["The learned potential PET-MAD, first guess at the structure, which DFT may not use (6 atoms): 19 s on 4 vCPUs (Intel Xeon).", "r²SCAN single point, 5 runs (6 atoms): from 6 s (324 k-points, light settings) to 11 s (968 k-points) on 4 vCPUs (AMD EPYC), summing to 43 s.", "r²SCAN relaxation (6 atoms, 392 k-points, 9 steps): 15 s on 4 vCPUs (AMD EPYC).", "r²SCAN relaxation (6 atoms, 968 k-points, 4 steps): 8 s on 16 vCPUs (AMD EPYC).", "r²SCAN single point with band energies (6 atoms, 486 k-points, bands at 234 k-points): 18 s on 4 vCPUs (AMD EPYC).", "Together these used 8.5 vCPU-minutes."]}}